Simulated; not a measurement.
{"formula": "Y4TeSeS2", "space_group": "P2/m", "property": "band gap", "method": {"name": "HSE06, without phonons or spin–orbit coupling, but for the values that name the coupling", "program": "dft", "known_error": "In our tests HSE06 closed several narrow gaps, of up to 0.3 eV, and an optical one of 0.75 eV. A zero can also be false where the real crystal has a lower symmetry."}, "notes": ["The calculation keeps the crystal's symmetry, so it could miss a gap that needs orbitals or charges to order, or atoms to pair."], "structure": {"cell": {"a": 7.018, "b": 4.032, "c": 7.137, "beta": 108.97}, "sites": [["Y", "2m", 0.2506, 0, 0.7163], ["Y", "2n", 0.2747, 0.5, 0.2916], ["Te", "1a", 0, 0, 0], ["Se", "1e", 0.5, 0.5, 0], ["S", "1f", 0, 0.5, 0.5], ["S", "1g", 0.5, 0, 0.5]], "relaxed_in": "r²SCAN", "starting_structure": "a calculated one from the Alexandria database"}, "values": {"band_gap_eV": 0.0, "band_gap_with_spin_orbit_eV": 0.0}, "ground_state": {"method": "r²SCAN", "program": "dft", "energy_above_hull_meV_per_atom": 33, "band_gap_eV": 0.0, "band_gap_with_spin_orbit_eV": 0.0, "magnetic_order": "none"}, "notes_on_the_results": {"notes": ["The valence and conduction bands overlap, by at least 0.60 eV.", "When HSE06 is made self-consistent with spin–orbit coupling, any gap is still under 0.05 eV."]}, "run_times": {"this_property": ["HSE06 single point with band energies (8 atoms, 80 k-points, bands at 9 k-points): 19 s on 16 vCPUs (AMD EPYC).", "HSE06+SOC single point with band energies (8 atoms, 80 k-points, bands at 2 k-points): 2.6 min on 16 vCPUs (AMD EPYC).", "Together these used 47 vCPU-minutes."]}}